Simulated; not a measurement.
{"formula": "Te", "space_group": "R-3", "property": "surface energy and band edges", "of": {"face": "(1 1 -2 0)", "termination": "Te, with Te at 0.69 Å and Te at 1.57 Å beneath it as cut"}, "method": {"name": "r²SCAN+rVV10 on a slab, with HSE06 for the band edges that are marked so", "program": "dft", "known_error": "In our tests on ten faces, ionisation energies were on average 0.4 eV off in HSE06 and 0.8 in r²SCAN, and up to 1.1 and 1.7 too low (MgO), and seven faces' affinities 0.3 and 0.4 eV off on average, and up to 0.9 and 1.2; the surface energy is untested."}, "notes": ["The band edges are the crystal's own, and leave out the face's states in the gap.", "Layers, chains or molecules can stay where the learned potential left them, with forces under the limit, so the outer atoms' moves are unsure.", "The cut breaks 5.9 Te–Te (2.86 Å) bonds per nm², for the two new faces together.", "The slab is bare and stoichiometric. A learned potential (PET-OMat) chose its cut and starting positions, from which r²SCAN+rVV10 relaxed it, with its middle held. A reconstruction may have been missed.", "The values leave out spin–orbit coupling.", "The remaining notes are on the crystal's structure and ground state.", "Without spin–orbit coupling, a narrow gap in r²SCAN+rVV10 of a compound of Sb, Te, Hg or Tl can be too wide as well as too narrow."], "values": {"surface_energy_J_per_m2": 0.38, "ionisation_energy_eV": 4.74, "electron_affinity_eV": 4.15, "ionisation_energy_hse06_eV": 4.87, "electron_affinity_hse06_eV": 3.97, "gap_at_face_eV": 0.37, "empty_surface_states_below_conduction_bottom_eV": 0.22, "tensile_surface_stress_averaged_over_directions_N_per_m": 0.2, "outer_atoms_move_out_from_slab_middle_A": {"Te": -0.52}}, "measured": ["Measured on Te (P3121): electron affinity 4.6 eV.", "Measured on Te (P3121): electron affinity 4.44 eV (298 K).", "Measured on Te (P3121): ionisation energy 4.9 eV (photoemission threshold).", "Measured on Te (P3121): ionisation energy 4.9 eV (sum of gap and electron affinity)."], "structure": {"cell": {"a": 12.228, "c": 4.813}, "sites": [["Te", "18f", 0.0377, 0.2191, 0.1476]], "relaxed_in": "r²SCAN+rVV10", "starting_structure": "a calculated one from the Alexandria database", "slab": {"atoms": 24, "thickness_A": 24.5, "surface_cell": {"a": 4.81, "b": 7.24, "gamma": 77.2}}}, "ground_state": {"method": "r²SCAN+rVV10", "program": "dft", "energy_above_hull_meV_per_atom": 27, "magnetic_order": "none"}, "notes_on_the_results": {"notes": ["Another cut of this face gives 0.29 J/m².", "The remaining notes are on the crystal's structure and ground state.", "The crystal lies 27 meV per atom above another structure of this formula, a measured one (COD 9008580) in space group P3_221, whose strongest bonds, judged by their lengths, form chains."]}, "run_times": {"this_property": ["The learned potential PET-OMat, first guess at the structure, which DFT may not use (6 atoms): 11 s on 4 vCPUs (AMD EPYC).", "The learned potential PET-OMat, screening and relaxations of candidate slabs, 3 runs (at most 128 atoms): from 25 s (1 face) to 2.0 min (14 faces) on 16 vCPUs, summing to 2.9 min.", "r²SCAN+rVV10 relaxation in a fixed cell, 10 runs (cell with vacuum): from 29 s (24 atoms, 20 k-points, 4 steps) to 68 s (36 atoms, 16 k-points, 5 steps) on 16 vCPUs (AMD EPYC), summing to 6.7 min.", "r²SCAN+rVV10 single point, 15 runs (cell with vacuum): from 7 s (18 atoms, 12 k-points) to 53 s (42 atoms, 16 k-points) on 16 vCPUs (AMD EPYC), summing to 5.5 min.", "r²SCAN+rVV10 single point, 3 runs (6 atoms): from 19 s (160 k-points) to 21 s (144 k-points) on 4 vCPUs, summing to 61 s.", "r²SCAN+rVV10 single point with band energies, 5 runs (cell with vacuum): from 31 s (24 atoms, 24 k-points, bands at 29 k-points) to 74 s (42 atoms, 16 k-points, bands at 20 k-points) on 16 vCPUs (AMD EPYC), summing to 4.3 min.", "r²SCAN+rVV10 single point with band energies (6 atoms, 112 k-points, bands at 1 k-point): 9 s on 4 vCPUs (Intel Xeon).", "HSE06 single point with band energies (6 atoms, 112 k-points, bands at 12 k-points): 28 s on 16 vCPUs (AMD EPYC).", "HSE06 single point, 5 runs (cell with vacuum): from 47 s (18 atoms, 12 k-points) to 2.1 min (30 atoms, 9 k-points) on 16 vCPUs (AMD EPYC), summing to 7.0 min.", "Together these used 7.2 vCPU-hours.", "These runs were for 5 cuts of its faces together."]}}